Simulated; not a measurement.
{"material": "amorphous SiO₂/largely crystalline HfO₂ with an oxide layer of 50% Al and 50% Dy, at 3.6×10¹⁴ cations/cm²", "family": "thinner and thicker dipole layers between amorphous silica and largely crystalline hafnia", "design": {"dopant": "Al", "codopant": "Dy", "share": 50, "cations": 4}, "added_cations_1e14_per_cm2": {"Al": 1.81, "Dy": 1.81}, "method": "Learned potentials made this structure. NEP89 quenched the two films, and PET-MAD relaxed them, and then, with every mass set to 25 u, melted the middle of the stack at 5000 K, held it at 3200 K for 4.5 ps, cooled it to 1400 K in 9 ps and then to 100 K, and relaxed it. r²SCAN in our DFT code at 500 eV (PAW, Γ point, dipole correction) then relaxed it for up to 12 steps, towards 0.12 eV/Å. Atoms tagged 0 stayed where the potentials put them, and those tagged 2 moved as one body. The undoped stacks' and crystalline oxides' values were calculated beforehand in our DFT code, with the same PAW files. A threshold shift is the vacuum step of a blank, which is the same stack with a layer of HfO₂, less this stack's. The learned potential is poor for open 4f shells, so it melted Y in place of Dy, and only the DFT relaxation tells the two apart. There Dy is trivalent, with its 4f electrons held in the core, so their levels are left out of the gap. The blank's layer has as many cations as this one. What HSE06 adds to the blank is taken from a blank with eight. No cell was tested for whether bonds still join the silica to the hafnia.", "check_against_measurements": "At this dose the method failed its check. With La, Al and Y, mean shifts from the blank were 0.165 V off, where predicting no shift gives 0.166, though the three came out in the measured order. From the stack with no layer, which wasn't the check's zero, they were 0.05 V off. The measured values were interpolated or scaled from other doses, and the other elements and quantities are unchecked at this one. Measured with Al alone, in other stacks: +40 mV for each 10¹⁴/cm² (Suarez-Segovia et al., IEEE Electron Device Letters), and +0.12 V for 0.56 nm of its oxide (Zheng et al., IEEE Transactions on Electron Devices, 2022). Measured with Dy alone, in other stacks: about −0.25 V from a 1 nm cap, of which an unknown share reached the interface (Van Elshocht et al., Journal of Vacuum Science and Technology B 27, 209, 2009).", "limits": "There is no silicon channel, gate metal or fixed charge, and the layer was put at the interface by hand. The potentials have no explicit long-range electrostatics. PET-MAD's energies favour large dipoles more than r²SCAN's do, so it probably exaggerates differences between layers. The slab's free faces can set its gap. The melt's height is fixed by an assumed volume for each oxide, which the added thickness mostly repeats.", "note": "This is one small glass. Its step scatters from glass to glass by 0.6 to 1.2 V, depending on the layer, so only the mean of many is a prediction. A state's shares are as our DFT code divides it among the atoms, and another division would give other shares.", "caution": "Some of these results are doubtful; see the notes after them.", "zero_of_the_shifts": "The blank only adds HfO₂ to HfO₂, which should shift nothing, yet its vacuum step lies 0.21 ± 0.05 V from that of the stack with no layer, for an unknown cause. So the zero of these shifts is unsure by about that much, and those from the blank were mostly more negative than the measured ones. This layer's mean shift is negative from the blank and positive from the stack with no layer, so the calculation doesn't show which way it moves a threshold.", "threshold_shift_of_all_cells_V": {"mean": -0.112, "standard_error": 0.088, "cells": 124, "mean_from_the_stack_with_no_layer": 0.103}, "left_out_of_the_mean_because": "the gap was under 0.2 eV", "r2SCAN": {"vacuum_step_hafnia_less_silica_eV": 0.398, "slab_gap_eV": 0.041, "highest_filled_state_shares": {"O": 0.96, "Si": 0.0, "Hf": 0.04, "Dy": 0.0, "Al": 0.0}, "lowest_empty_state_shares": {"O": 0.37, "Si": 0.63, "Hf": 0.0, "Dy": 0.0, "Al": 0.0}, "threshold_shift_V": -1.8, "largest_force_left_eV_per_angstrom": 0.419, "dopants": {"Al": {"effective_coordination_number": 3.98, "oxygen_bond_angstrom": 1.807, "share_of_its_oxygens_on_Si": 0.86, "share_of_its_oxygens_on_Hf": 0.29}, "Dy": {"effective_coordination_number": 5.71, "oxygen_bond_angstrom": 2.273, "share_of_its_oxygens_on_Si": 0.27, "share_of_its_oxygens_on_Hf": 0.91}}, "Si_O_Si_bridges": 38, "oxygens_on_one_Si": 20, "O_O_bonds": 0}, "structure_from_the_learned_potentials": {"cell_angstrom": [10.5, 10.5, 28.0], "elements": "O O O Si O Si Si Si Si O O O Si O O Si O O Si O Si O O Si O Si O Si O Si O O O O O Si O O Si O Si O O O O O O Si O O O O O O O Si O Si Si Si Si O Si O O O O O Si O O O O Hf O Hf Hf O O O O O O O O O Hf Hf O O O Hf O Hf O O O O Hf O Hf O O O Hf O Hf Hf O O O O Hf Hf Hf O Hf Hf O Hf O O O Hf Hf Hf O O O Hf O Hf O O O O O O O O Hf O O O O O Dy Al O Dy O O O Al", "tags": "1010011110010111110000110000100011111101010100100001000111101011010101002212212212222111212111222221221121112122122111121111221212211121211112221111111111", "positions_angstrom": [[6.39, 6.454, 17.054], [8.64, 5.703, 7.737], [4.318, 9.883, 8.584], [5.654, 4.928, 6.927], [6.681, 10.021, 9.036], [5.443, 0.491, 9.005], [2.915, 5.053, 12.131], [4.126, 7.824, 12.027], [1.619, 4.804, 9.462], [6.353, 4.644, 8.373], [8.553, 8.902, 7.618], [0.958, 2.68, 13.579], [1.719, 0.686, 8.718], [3.32, 3.64, 12.834], [9.39, 4.128, 12.48], [8.89, 10.348, 11.572], [8.426, 2.412, 14.314], [0.343, 0.807, 16.336], [2.967, 1.622, 6.148], [2.766, 3.223, 5.838], [8.082, 9.222, 9.116], [2.188, 3.916, 8.206], [7.958, 7.827, 9.948], [0.075, 9.997, 15.384], [8.873, 7.211, 5.59], [7.969, 4.474, 8.584], [9.904, 9.843, 5.578], [2.728, 4.519, 6.791], [9.795, 0.993, 12.175], [0.227, 0.651, 6.118], [0.451, 7.987, 6.959], [4.494, 1.259, 5.655], [5.313, 8.478, 12.939], [9.12, 10.147, 9.977], [8.19, 4.438, 10.137], [3.309, 8.745, 9.167], [2.023, 9.791, 9.481], [7.445, 6.275, 12.088], [8.563, 2.838, 6.196], [9.086, 9.998, 14.715], [8.208, 5.837, 6.166], [5.328, 1.238, 10.468], [2.876, 1.287, 7.743], [5.579, 1.224, 13.336], [8.455, 3.114, 7.809], [5.592, 3.574, 6.062], [3.048, 1.714, 14.892], [9.53, 8.482, 6.405], [0.432, 0.506, 7.734], [6.58, 5.996, 6.119], [1.726, 0.815, 5.456], [2.742, 8.531, 12.447], [4.114, 5.325, 7.052], [0.811, 6.047, 8.745], [7.326, 1.817, 5.78], [8.471, 7.333, 11.424], [4.092, 8.007, 10.382], [6.166, 1.508, 11.847], [5.519, 6.682, 18.55], [1.43, 6.865, 7.493], [2.506, 2.293, 13.412], [1.761, 5.754, 6.342], [0.031, 5.074, 11.738], [0.491, 4.174, 10.436], [8.563, 4.352, 5.51], [3.715, 8.681, 15.282], [5.712, 1.647, 7.894], [2.875, 5.076, 10.475], [5.797, 2.002, 6.323], [4.034, 6.213, 12.493], [2.737, 7.598, 8.124], [9.898, 2.016, 5.814], [8.14, 3.068, 20.73], [9.614, 10.067, 22.115], [6.703, 1.55, 18.804], [9.615, 3.068, 22.115], [1.776, 8.317, 21.012], [1.19, 9.937, 14.238], [0.409, 4.816, 22.482], [2.889, 6.567, 20.727], [9.889, 6.52, 11.37], [5.61, 6.569, 20.533], [8.468, 1.319, 22.543], [3.217, 4.818, 22.541], [8.138, 6.571, 20.731], [6.716, 3.046, 12.082], [7.768, 1.346, 17.174], [3.048, 9.915, 13.769], [0.409, 8.318, 22.485], [9.519, 8.263, 18.766], [5.609, 10.068, 20.534], [5.511, 3.271, 18.48], [6.731, 7.907, 18.9], [2.811, 8.302, 17.039], [0.363, 3.067, 20.527], [5.657, 1.317, 22.49], [2.891, 3.068, 20.726], [8.469, 8.32, 22.544], [4.363, 3.066, 22.117], [1.12, 1.403, 18.776], [7.026, 1.319, 21.019], [3.216, 1.318, 22.54], [4.285, 7.678, 18.132], [8.689, 10.153, 17.558], [7.028, 4.818, 21.017], [2.855, 1.016, 12.498], [2.285, 1.599, 16.77], [0.293, 9.928, 18.303], [0.36, 10.066, 20.528], [6.93, 4.667, 18.919], [0.361, 6.568, 20.528], [8.47, 4.82, 22.542], [0.181, 6.66, 18.346], [7.024, 8.319, 21.02], [1.778, 4.816, 21.012], [3.74, 2.809, 17.62], [2.933, 4.853, 17.202], [6.545, 2.798, 14.523], [9.16, 6.681, 16.786], [4.36, 10.067, 22.118], [1.543, 8.354, 18.868], [9.093, 2.766, 17.388], [1.629, 4.839, 18.943], [7.969, 8.153, 17.336], [1.777, 1.318, 21.011], [9.614, 6.568, 22.114], [3.914, 5.453, 15.654], [5.658, 4.817, 22.487], [9.606, 4.971, 18.59], [4.361, 6.566, 22.117], [5.612, 3.067, 20.533], [7.175, 9.877, 14.196], [6.478, 3.089, 16.607], [1.378, 3.466, 16.782], [3.216, 8.318, 22.539], [0.43, 8.831, 16.487], [0.408, 1.318, 22.482], [2.578, 10.258, 17.409], [4.565, 5.198, 18.48], [1.745, 6.523, 16.985], [0.226, 3.321, 18.462], [2.888, 10.068, 20.728], [8.137, 10.069, 20.731], [5.656, 8.318, 22.492], [6.696, 0.716, 15.553], [6.653, 4.752, 14.439], [8.027, 4.824, 17.035], [7.697, 4.527, 11.803], [8.728, 8.797, 12.225], [5.471, 6.618, 14.846], [7.339, 0.326, 11.918], [6.977, 8.393, 15.402], [1.381, 5.398, 12.583], [9.801, 2.431, 13.21]]}, "structure_after_r2SCAN": {"cell_angstrom": [10.5, 10.5, 28.0], "elements": "O O O Si O Si Si Si Si O O O Si O O Si O O Si O Si O O Si O Si O Si O Si O O O O O Si O O Si O Si O O O O O O Si O O O O O O O Si O Si Si Si Si O Si O O O O O Si O O O O Hf O Hf Hf O O O O O O O O O Hf Hf O O O Hf O Hf O O O O Hf O Hf O O O Hf O Hf Hf O O O O Hf Hf Hf O Hf Hf O Hf O O O Hf Hf Hf O O O Hf O Hf O O O O O O O O Hf O O O O O Dy Al O Dy O O O Al", "tags": "1010011110010111110000110000100011111101010100100001000111101011010101002212212212222111212111222221221121112122122111121111221212211121211112221111111111", "positions_angstrom": [[5.493, 6.531, 16.853], [8.64, 5.703, 7.737], [4.331, 9.811, 8.384], [5.654, 4.928, 6.927], [6.681, 10.021, 9.036], [5.408, 0.428, 8.906], [2.711, 5.097, 12.13], [3.91, 7.91, 11.921], [1.548, 4.781, 9.469], [6.353, 4.644, 8.373], [8.553, 8.902, 7.618], [0.641, 2.961, 13.399], [1.719, 0.686, 8.718], [3.123, 3.647, 12.786], [9.143, 4.119, 12.497], [8.604, 10.339, 11.655], [7.823, 2.608, 14.247], [-0.354, 1.152, 15.158], [2.967, 1.622, 6.148], [2.766, 3.223, 5.838], [8.082, 9.222, 9.116], [2.188, 3.916, 8.206], [7.914, 7.777, 9.828], [-0.76, 10.08, 14.853], [8.873, 7.211, 5.59], [7.969, 4.474, 8.584], [9.904, 9.843, 5.578], [2.728, 4.519, 6.791], [9.399, 1.045, 12.315], [0.227, 0.651, 6.118], [0.451, 7.987, 6.959], [4.494, 1.259, 5.655], [5.067, 8.537, 12.85], [9.018, 10.177, 10.058], [8.198, 4.371, 10.118], [3.335, 8.752, 9.095], [2.081, 9.838, 9.482], [7.196, 6.228, 11.914], [8.563, 2.838, 6.196], [8.197, 10.031, 14.379], [8.208, 5.837, 6.166], [5.061, 1.192, 10.298], [2.876, 1.287, 7.743], [5.091, 1.283, 13.027], [8.455, 3.114, 7.809], [5.592, 3.574, 6.062], [2.472, 1.499, 14.551], [9.53, 8.482, 6.405], [0.432, 0.506, 7.734], [6.58, 5.996, 6.119], [1.726, 0.815, 5.456], [2.518, 8.668, 12.115], [4.114, 5.325, 7.052], [0.811, 6.047, 8.745], [7.326, 1.817, 5.78], [8.285, 7.286, 11.35], [4.12, 8.028, 10.3], [5.89, 1.548, 11.652], [4.546, 6.796, 18.28], [1.43, 6.865, 7.493], [2.094, 2.359, 13.151], [1.761, 5.754, 6.342], [-0.174, 5.006, 11.743], [0.393, 4.155, 10.421], [8.563, 4.352, 5.51], [2.791, 8.888, 14.968], [5.712, 1.647, 7.894], [2.782, 5.074, 10.484], [5.797, 2.002, 6.323], [3.754, 6.333, 12.486], [2.737, 7.598, 8.124], [9.898, 2.016, 5.814], [7.145, 3.166, 20.426], [8.619, 10.165, 21.811], [5.703, 1.62, 18.547], [8.621, 3.165, 21.811], [0.782, 8.415, 20.708], [0.242, 9.569, 13.681], [-0.585, 4.913, 22.178], [1.895, 6.665, 20.423], [9.699, 6.461, 11.36], [4.616, 6.667, 20.229], [7.474, 1.416, 22.239], [2.223, 4.915, 22.237], [7.143, 6.668, 20.427], [6.401, 3.096, 11.884], [6.831, 1.44, 16.972], [2.094, 9.987, 13.461], [-0.586, 8.416, 22.181], [8.594, 8.342, 18.512], [4.615, 10.165, 20.23], [4.55, 3.368, 18.167], [5.733, 8.063, 18.623], [1.85, 8.458, 16.71], [-0.632, 3.164, 20.223], [4.663, 1.414, 22.186], [1.897, 3.165, 20.422], [7.474, 8.417, 22.24], [3.369, 3.164, 21.813], [0.057, 1.48, 18.326], [6.032, 1.416, 20.715], [2.222, 1.416, 22.236], [3.329, 7.779, 17.775], [7.884, 10.305, 17.275], [6.034, 4.916, 20.713], [2.183, 1.126, 12.107], [1.359, 1.726, 16.324], [-0.667, 9.983, 18.09], [-0.634, 10.164, 20.224], [5.97, 4.726, 18.622], [-0.634, 6.666, 20.224], [7.475, 4.918, 22.238], [-0.753, 6.721, 18.047], [6.03, 8.416, 20.716], [0.784, 4.913, 20.708], [2.805, 2.95, 17.181], [1.997, 4.993, 16.857], [5.926, 2.908, 14.282], [8.239, 6.814, 16.508], [3.366, 10.164, 21.814], [0.613, 8.434, 18.554], [8.178, 2.829, 17.125], [0.683, 4.963, 18.614], [7.056, 8.268, 17.115], [0.783, 1.415, 20.707], [8.619, 6.666, 21.81], [3.042, 5.611, 15.352], [4.664, 4.914, 22.183], [8.662, 5.059, 18.287], [3.367, 6.664, 21.813], [4.618, 3.164, 20.229], [6.277, 9.964, 13.972], [5.592, 3.163, 16.358], [0.435, 3.58, 16.437], [2.221, 8.415, 22.235], [-0.432, 9.143, 16.153], [-0.586, 1.416, 22.178], [1.562, 10.426, 17.07], [3.596, 5.31, 18.175], [0.796, 6.672, 16.642], [-0.703, 3.421, 18.144], [1.894, 10.165, 20.424], [7.143, 10.166, 20.427], [4.662, 8.415, 22.188], [5.874, 0.887, 15.297], [6.01, 4.888, 14.414], [7.102, 4.911, 16.738], [7.527, 4.497, 11.71], [8.44, 8.745, 12.121], [4.764, 6.692, 14.735], [7.008, 0.329, 11.807], [6.047, 8.603, 15.341], [1.185, 5.443, 12.54], [9.449, 2.412, 13.472]]}, "notes_on_the_results": {"known_limit": "Where our DFT code holds a lanthanide's 4f shell in the core, it uses pslibrary's PAW files with an added f projector. That projector was set by agreement with VASP, so a repeat in VASP isn't wholly independent. "}, "run_times": ["melt and quench of 2 cells with the learned potential PET-MAD, 64 runs (154 atoms): 1,965 to 4,939 s each on 4 vCPUs (AMD EPYC, Intel Xeon).", "r²SCAN relaxation in our DFT code, 126 runs (154 atoms): 100 to 594 s each on 16 vCPUs (AMD EPYC, Intel Xeon).", "HSE06 single point in our DFT code, 4 runs (154 atoms): 413 to 609 s each on 16 vCPUs (AMD EPYC)."]}